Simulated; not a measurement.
{"formula": "Fe6IrSi", "space_group": "P4/mmm", "property": "electric field gradients and quadrupole couplings", "method": {"name": "r²SCAN", "program": "dft", "known_error": "These runs use the DFT code's usual PAW data, as the ground state did."}, "notes": ["The gradients are for atoms at rest. Vzz is the tensor's principal value of largest size. A coupling is the size of eQVzz/h, for the isotope's tabulated quadrupole moment Q (Stone, IAEA, INDC(NDS)-0833, 2021). A site's number counts its element's sites in the structure's order.", "Spin–orbit coupling is left out, which can move the gradients at and beside Ir. In our tests it moved some heavy elements' by next to nothing, and Bi's in Bi₂Se₃ by over half.", "The gradients are those of the magnetic state, whose order, uneven filling of the orbitals or slight distortion can give a site a gradient or an asymmetry that the structure's symmetry forbids. Where it makes a site's atoms differ, the largest is given. An NQR line leaves out the hyperfine field of that order, which would split it.", "The remaining notes are on the crystal's structure and ground state.", "r²SCAN puts the magnetic metals Cr, Fe and Co too low in energy beside many of their compounds, so one that has been made can seem unstable, most of all where that element is among its competing phases.", "The magnetic orders were compared without spin–orbit coupling, which is strong on Ir, and can change which is lowest.", "r²SCAN can give a metal moments that are too large, or that the real one lacks, and can choose the wrong order."], "caution": "Some of these results are doubtful; see the notes after them.", "values": {"sites": {"Fe1": {"Vzz_1e21_V_per_m2": -3.25, "asymmetry": 0.0}, "Fe2": {"Vzz_1e21_V_per_m2": 3.69, "asymmetry": 0.0}, "Fe3": {"Vzz_1e21_V_per_m2": 1.88, "asymmetry": 0.96}, "Ir": {"Vzz_1e21_V_per_m2": -3.41, "asymmetry": 0.0, "Vzz_axis": "along c", "isotope": "191Ir", "quadrupole_coupling_size_MHz": 67.2, "highest_NQR_line_MHz": 33.6}, "Si": {"Vzz_1e21_V_per_m2": 0.3, "asymmetry": 0.0}}}, "structure": {"cell": {"a": 4.09, "c": 5.789}, "sites": [["Fe", "1a", 0, 0, 0], ["Fe", "1d", 0.5, 0.5, 0.5], ["Fe", "4i", 0, 0.5, 0.2445], ["Ir", "1b", 0, 0, 0.5], ["Si", "1c", 0.5, 0.5, 0]], "relaxed_in": "r²SCAN", "starting_structure": "a calculated one from the Open Quantum Materials Database"}, "ground_state": {"method": "r²SCAN", "program": "dft", "energy_above_hull_meV_per_atom": 72, "magnetic_order": "ferromagnetic"}, "notes_on_the_results": {"notes": ["By Löwdin's projections in the DFT code, Ir's d orbitals hold 8.10 electrons, and dxy + dx²−y² − (dxz + dyz)/2 − dz² is −0.02, with z along the axis of Vzz. These counts move charge from anions to cations, so they compare only between sites with like neighbours, and to about 0.03 electron. A positive imbalance makes Vzz more positive, but uneven p orbitals, which aren't counted, often outweigh it.", "The gradient at Ir is less sure than the known error says.", "At Fe1, Fe2, Fe3 and Si, a coarser mesh of k-points may change the gradient by up to a quarter, or by 0.04 × 10²¹ V/m² where it is small.", "Where the asymmetry is near 1, Vzz's sign and axis say little."]}, "run_times": {"this_property": ["r²SCAN single point with electric field gradients (8 atoms, 3,920 k-points, spin-polarised): 65 s on 16 vCPUs (Intel Xeon).", "r²SCAN single point with electric field gradients on a coarser k-mesh as a check (8 atoms, 1,936 k-points, spin-polarised): 2.4 min on 4 vCPUs (Intel Xeon).", "r²SCAN single point (8 atoms, 864 k-points, spin-polarised): 83 s on 4 vCPUs (AMD EPYC).", "Together these used 32 vCPU-minutes."]}}